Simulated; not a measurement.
{"material": "Rh₂P on 4H-SiC(0001)", "family": "contacts to silicon carbide", "design": {"semiconductor": "4H-SiC", "face": "(0001)", "contact": "Rh2P"}, "name": "Rh₂P on 4H-SiC(0001)", "semiconductor": "4H-SiC", "semiconductor_face": "(0001)", "contact": "Rh2P", "contact_structure": "relaxed from COD 1539071", "contact_space_group": "Fm-3m", "spin": "none, so any magnetic order is left out", "terminating_element": null, "segregated_element": null, "method": "Periodic cells of alternating semiconductor and contact, each with two interfaces and its own orientation of the contact, which takes the strain. The learned potential PET-MAD chose each cell's endings and arrangement. Our DFT code then relaxed all but the semiconductor's middle in r²SCAN (PAW, 480 eV). A barrier joins r²SCAN's Fermi level to the bulk's HSE06 band edges through the electrostatic potential in that middle, with spin–orbit coupling in the valence edge. It is the named face's, and the interface energy is the mean of that face's and the opposite one's. The interface energy is against the bulk semiconductor and the strained contact, whose strain energy is the learned potential's, at the chemical potentials given, which are in the middle of any range that is left free, and against the pure element for any added atoms. That with no reservoir has each cell at the potentials that favour it least, of those that the two crystals allow. A relaxation has settled once its forces are under 0.12 eV/Å and the next step promises under 0.03 eV, or once they are under 0.35 eV/Å and two steps have gained under 0.03 eV.", "check_against_measurements": {"summary": "This method failed its comparison with measurements on such contacts. Against 8 published barriers of cleanly laid or reacted contacts on bare 6H-SiC, it was 0.39 eV off (root mean square), and 0.18 eV too high on average. Seven more, on oxygen-covered 3C-SiC, were 0.71 eV too low. Over all 15, the difference between two contacts was 0.51 eV off, which is worse than the 0.41 eV of predicting none, and had the right sign in only 12 of 23 pairs that differ by 0.2 eV or more. Most compounds, and interface energies, are unchecked. The calculated gaps are 0.11 to 0.14 eV under the measured ones in Hara's thesis (Kyoto University). So these values are this method's, and aren't known to be a real contact's.", "properties": {}}, "notes": ["on this polar face the barrier is rough, as the potential's slope in the semiconductor's middle is followed in a straight line to the face", "every interface is clean and at 0 K; the search lets the outer 3 to 4 Å of each crystal mix, which for a reactive metal can take up most or all of the contact, as that may be only 11 Å thick", "the search is short and can miss the lowest arrangement, and the barriers have no image lowering or band bending", "the k-mesh is shifted to leave out the zone's centre, so states at a band's very edge aren't sampled; a negative barrier means that the Fermi level lies in the band, and its size is rough", "VASP supplied the band edges' small steps from the k-mesh to the true extrema, and the spin–orbit shift", "the search could add or remove outer atoms, so the element that meets the contact needn't be the one that usually ends this face"], "electron_barrier_eV": 1.37, "hole_barrier_eV": 1.77, "hse06_band_gap_eV": 3.14, "interface_energy_J_per_m2": 1.38, "interface_energy_with_no_reservoir_J_per_m2": 2.16, "values_are": "means over the cells", "cells_without_a_result": 0, "barrier_standard_error_eV": 0.5, "barrier_standard_error_is": "from these cells' scatter", "chemical_potentials_against_the_elements_eV": {"Si": -0.36, "C": -0.36, "Rh": -0.63, "P": -1.27}, "cells": [{"contact_face": "(100)", "contact_strains_percent": [0.5, -3.3], "area_angstrom2": 73.7, "formula": "C81P20Rh49Si91", "electron_barrier_eV": 1.87, "hole_barrier_eV": 1.27, "interface_energy_J_per_m2": 1.34, "rough_electron_barrier_at_the_opposite_face_eV": 0.73, "k_mesh": [6, 2, 1], "largest_force_eV_per_angstrom": 0.15, "relaxation_settled": true, "thickest_mixed_layer_angstrom": 0.0, "contact_atoms": 69, "contact_atoms_over_3.6_angstrom_from_the_semiconductors": 43, "structure_from_the_learned_potential": {"lattice_angstrom": [[0.0, 5.327, 0.0], [-13.841, -2.664, 0.0], [5.439, 3.575, 37.657]], "species": ["Rh", "Rh", "Rh", "Rh", "Rh", "Rh", "Rh", "Rh", "Rh", "Rh", "P", "P", "P", "P", "P", "Rh", "Rh", "Rh", "Rh", "Rh", "Rh", "Rh", "Rh", "Rh", "Si", "Si", "Si", "Si", "Si", "Si", "Si", "Si", "Si", "C", "C", "C", "C", "C", "C", "C", "C", "C", "Si", "Si", "Si", "Si", "Si", "Si", "Si", "Si", "Si", "C", "C", "C", "C", "C", "C", "C", "C", "C", "Si", "Si", "Si", "Si", "Si", "Si", "Si", "Si", "Si", "C", "C", "C", "C", "C", "C", "C", "C", "C", "Si", "Si", "Si", "Si", "Si", "Si", "Si", "Si", "Si", "C", "C", "C", "C", "C", "C", "C", "C", "C", "Si", "Si", "Si", "Si", "Si", "Si", "Si", "Si", "Si", "C", "C", "C", "C", "C", "C", "C", "C", "C", "Si", "Si", "Si", "Si", "Si", "Si", "Si", "Si", "Si", "C", "C", "C", "C", "C", "C", "C", "C", "C", "Si", "Si", "Si", "Si", "Si", "Si", "Si", "Si", "Si", "C", "C", "C", "C", "C", "C", "C", "C", "C", "Si", "Si", "Si", "Si", "Si", "Si", "Si", "Si", "Si", "C", "C", "C", "C", "C", "C", "C", "C", "C", "Si", "Si", "Si", "Si", "Si", "Si", "Si", "Si", "Si", "C", "C", "C", "C", "C", "C", "C", "C", "C", "Si", "Si", "Si", "Si", "Si", "Si", "Si", "Si", "Si", "Si", "Rh", "Rh", "Rh", "Rh", "Rh", "Rh", "Rh", "Rh", "Rh", "Rh", "P", "P", "P", "P", "P", "Rh", "Rh", "Rh", "Rh", "Rh", "Rh", "Rh", "Rh", "Rh", "Rh", "P", "P", "P", "P", "P", "Rh", "Rh", "Rh", "Rh", "Rh", "Rh", "Rh", "Rh", "Rh", "Rh", "P", "P", "P", "P", "P"], "cartesian_positions_angstrom": [[-13.681, 0.927, -16.647], [-10.871, 0.92, -16.655], [-8.094, 0.928, -16.633], [-2.612, 3.599, -16.613], [-5.334, 0.943, -16.615], [-5.37, 3.61, -16.594], [-2.576, 0.931, -16.575], [-8.13, 3.585, -16.591], [-10.878, -1.731, -16.599], [-13.67, -1.72, -16.575], [-12.27, 2.181, -15.449], [-9.486, -0.328, -15.36], [-6.737, 2.24, -15.333], [-1.22, 2.35, -15.327], [-3.965, -0.409, -15.316], [-7.835, 0.714, -13.761], [-2.908, 3.369, -13.754], [-1.714, 0.703, -13.749], [-13.729, 1.036, -13.754], [-4.916, 1.078, -13.748], [-5.853, 3.737, -13.739], [-9.095, 3.377, -13.726], [-10.846, 0.955, -13.732], [-12.272, -1.727, -13.637], [-7.461, 2.617, -12.347], [-3.318, -0.061, -12.34], [-1.356, 2.539, -12.281], [-9.358, -0.122, -12.267], [-0.059, 0.121, -12.248], [-10.716, 2.715, -12.239], [-4.491, 2.73, -12.197], [-12.332, 0.047, -12.196], [-6.264, 0.064, -12.192], [-7.655, 2.652, -10.443], [-3.115, -0.01, -10.441], [-1.522, 2.646, -10.409], [-9.244, -0.02, -10.403], [-0.009, 0.007, -10.385], [-10.762, 2.665, -10.381], [-4.599, 2.665, -10.355], [-6.169, 0.002, -10.351], [-12.306, 0.018, -10.345], [-1.558, 4.434, -9.798], [-9.208, 1.77, -9.793], [-3.063, 1.759, -9.771], [-7.702, -0.908, -9.766], [-12.308, 1.79, -9.743], [-6.146, 1.78, -9.739], [-4.622, -0.885, -9.738], [-10.771, -0.888, -9.735], [-13.841, -0.886, -9.732], [-1.547, 4.436, -7.906], [-9.22, 1.772, -7.903], [-3.071, 1.766, -7.89], [-7.696, -0.898, -7.887], [-12.305, 1.784, -7.872], [-6.15, 1.776, -7.87], [-4.617, 4.439, -7.869], [-10.767, -0.889, -7.868], [-13.842, -0.888, -7.864], [-3.075, 3.546, -7.244], [-7.69, 0.882, -7.243], [-10.762, 0.891, -7.24], [-0.006, 3.555, -7.24], [-1.539, 0.88, -7.24], [-9.228, 3.544, -7.239], [-4.61, 0.887, -7.233], [-6.155, 3.551, -7.232], [-12.304, -1.773, -7.223], [-1.539, 0.885, -5.354], [-12.303, -1.774, -5.344], [-13.843, 0.889, -5.354], [-9.226, -1.779, -5.354], [-10.763, 0.889, -5.355], [-6.153, 3.551, -5.35], [-7.69, 0.886, -5.356], [-3.074, 3.55, -5.357], [-4.611, 0.887, -5.35], [-13.843, -0.888, -4.721], [-10.764, -0.888, -4.72], [-12.304, 1.775, -4.72], [-7.69, -0.889, -4.72], [-9.227, 1.775, -4.72], [-4.613, 4.438, -4.721], [-6.152, 1.774, -4.721], [-1.539, 4.438, -4.72], [-3.075, 1.775, -4.72], [-13.841, -0.888, -2.836], [-10.765, -0.888, -2.836], [-12.303, 1.776, -2.836], [-7.69, -0.888, -2.836], [-9.227, 1.776, -2.836], [-4.614, 4.44, -2.836], [-6.152, 1.776, -2.836], [-1.538, 4.44, -2.836], [-3.076, 1.776, -2.836], [-12.303, 0.0, -2.205], [-9.227, 0.0, -2.205], [-10.765, 2.664, -2.205], [-6.152, 0.0, -2.205], [-7.69, 2.664, -2.205], [-3.076, 0.0, -2.205], [-4.614, 2.664, -2.205], [0.0, 0.0, -2.205], [-1.538, 2.664, -2.205], [-12.303, 0.0, -0.312], [-9.227, 0.0, -0.312], [-10.765, 2.664, -0.312], [-6.152, 0.0, -0.312], [-7.69, 2.664, -0.312], [-3.076, 0.0, -0.312], [-4.614, 2.664, -0.312], [0.0, 0.0, -0.312], [-1.538, 2.664, -0.312], [-13.841, -0.888, 0.312], [-10.765, -0.888, 0.312], [-12.303, 1.776, 0.312], [-7.69, -0.888, 0.312], [-9.227, 1.776, 0.312], [-4.614, 4.44, 0.312], [-6.152, 1.776, 0.312], [-1.538, 4.44, 0.312], [-3.076, 1.776, 0.312], [-13.841, -0.888, 2.199], [-10.765, -0.888, 2.199], [-12.303, 1.776, 2.199], [-7.69, -0.888, 2.199], [-9.227, 1.776, 2.199], [-4.614, 4.44, 2.199], [-6.152, 1.776, 2.199], [-1.538, 4.44, 2.199], [-3.076, 1.776, 2.199], [-1.538, 0.888, 2.83], [-12.303, -1.776, 2.83], [-13.841, 0.888, 2.83], [-9.227, -1.776, 2.83], [-10.765, 0.888, 2.83], [-6.152, 3.552, 2.83], [-7.69, 0.888, 2.83], [-3.076, 3.552, 2.83], [-4.614, 0.888, 2.83], [-1.536, 0.887, 4.727], [-12.303, -1.775, 4.725], [-13.841, 0.885, 4.73], [-9.228, -1.772, 4.717], [-10.768, 0.893, 4.724], [-6.151, 3.554, 4.72], [-7.688, 0.892, 4.72], [-3.071, 3.552, 4.727], [-4.611, 0.888, 4.724], [-13.839, -0.894, 5.36], [-10.765, -0.884, 5.348], [-12.307, 1.779, 5.36], [-7.692, -0.884, 5.343], [-9.228, 1.781, 5.346], [-4.613, 4.437, 5.348], [-6.15, 1.779, 5.347], [-1.532, 4.441, 5.359], [-3.074, 1.776, 5.352], [-7.696, -0.879, 7.222], [-9.226, 1.785, 7.226], [-10.764, -0.881, 7.227], [-6.148, 1.784, 7.231], [-4.615, 4.432, 7.233], [-3.068, 1.774, 7.24], [-12.31, 1.778, 7.25], [-1.529, 4.444, 7.253], [-13.837, -0.9, 7.253], [-6.159, 0.003, 7.853], [-3.081, -0.008, 7.864], [-7.691, 2.678, 7.864], [-10.765, 2.672, 7.868], [-9.232, 0.014, 7.87], [-1.525, 2.665, 7.872], [-4.608, 2.657, 7.877], [-12.299, -0.001, 7.877], [-13.836, 2.658, 7.927], [-6.173, 0.001, 9.726], [-10.764, 2.676, 9.742], [-3.103, -0.024, 9.756], [-7.684, 2.696, 9.75], [-1.513, 2.666, 9.758], [-9.242, 0.032, 9.76], [-12.297, -0.004, 9.756], [-4.601, 2.639, 9.791], [0.0, 5.315, 9.891], [-3.006, 1.74, 10.369], [-4.663, -0.895, 10.418], [-6.184, 1.76, 10.401], [-9.229, 1.814, 10.426], [-10.762, -0.888, 10.423], [-7.71, -0.854, 10.433], [-1.592, 4.419, 10.478], [-13.822, -0.866, 10.469], [-12.244, 1.739, 10.479], [-4.237, 2.436, 12.576], [-0.164, 4.853, 12.655], [-8.888, 2.188, 12.704], [-2.705, 4.2, 12.695], [-2.225, 1.452, 12.685], [-11.46, 1.506, 12.734], [-8.047, -0.555, 12.757], [-10.695, -1.142, 12.755], [-13.374, -0.456, 12.756], [-5.406, -0.936, 12.747], [-6.299, 1.563, 12.735], [-12.357, -2.132, 14.073], [-1.208, 3.163, 14.067], [-9.674, 0.523, 14.088], [-4.023, 0.402, 14.09], [-6.967, 3.268, 14.145], [-13.752, 1.859, 15.449], [-5.431, 1.811, 15.438], [-8.222, 1.866, 15.485], [-2.657, 1.813, 15.469], [-10.99, 1.86, 15.503], [-2.676, 4.468, 15.502], [-11.005, -0.81, 15.519], [-13.744, -0.815, 15.52], [-5.479, -0.845, 15.518], [-8.271, -0.776, 15.542], [-6.826, 0.517, 16.874], [-4.068, 3.158, 16.854], [-12.376, 0.525, 16.875], [-9.612, 3.188, 16.892], [-1.3, 0.505, 16.865], [-2.68, 1.845, 18.259], [-13.757, 1.838, 18.251], [-8.221, 1.84, 18.271], [-5.448, -0.828, 18.269], [-10.994, -0.803, 18.29], [-5.448, 1.838, 18.249], [-2.681, 4.505, 18.265], [-10.993, 1.861, 18.285], [-8.222, -0.819, 18.287], [-13.758, -0.828, 18.285], [-6.838, 3.148, 19.623], [-4.053, 0.527, 19.618], [-12.38, -2.15, 19.641], [-9.618, 0.538, 19.64], [-1.291, 3.167, 19.63]]}, "structure_relaxed_in_r2scan": {"lattice_angstrom": [[0.0, 5.327, 0.0], [-13.841, -2.664, 0.0], [5.38, 3.622, 37.734]], "species": ["Rh", "Rh", "Rh", "Rh", "Rh", "Rh", "Rh", "Rh", "Rh", "Rh", "P", "P", "P", "P", "P", "Rh", "Rh", "Rh", "Rh", "Rh", "Rh", "Rh", "Rh", "Rh", "Si", "Si", "Si", "Si", "Si", "Si", "Si", "Si", "Si", "C", "C", "C", "C", "C", "C", "C", "C", "C", "Si", "Si", "Si", "Si", "Si", "Si", "Si", "Si", "Si", "C", "C", "C", "C", "C", "C", "C", "C", "C", "Si", "Si", "Si", "Si", "Si", "Si", "Si", "Si", "Si", "C", "C", "C", "C", "C", "C", "C", "C", "C", "Si", "Si", "Si", "Si", "Si", "Si", "Si", "Si", "Si", "C", "C", "C", "C", "C", "C", "C", "C", "C", "Si", "Si", "Si", "Si", "Si", "Si", "Si", "Si", "Si", "C", "C", "C", "C", "C", "C", "C", "C", "C", "Si", "Si", "Si", "Si", "Si", "Si", "Si", "Si", "Si", "C", "C", "C", "C", "C", "C", "C", "C", "C", "Si", "Si", "Si", "Si", "Si", "Si", "Si", "Si", "Si", "C", "C", "C", "C", "C", "C", "C", "C", "C", "Si", "Si", "Si", "Si", "Si", "Si", "Si", "Si", "Si", "C", "C", "C", "C", "C", "C", "C", "C", "C", "Si", "Si", "Si", "Si", "Si", "Si", "Si", "Si", "Si", "C", "C", "C", "C", "C", "C", "C", "C", "C", "Si", "Si", "Si", "Si", "Si", "Si", "Si", "Si", "Si", "Si", "Rh", "Rh", "Rh", "Rh", "Rh", "Rh", "Rh", "Rh", "Rh", "Rh", "P", "P", "P", "P", "P", "Rh", "Rh", "Rh", "Rh", "Rh", "Rh", "Rh", "Rh", "Rh", "Rh", "P", "P", "P", "P", "P", "Rh", "Rh", "Rh", "Rh", "Rh", "Rh", "Rh", "Rh", "Rh", "Rh", "P", "P", "P", "P", "P"], "cartesian_positions_angstrom": [[-13.677, 0.941, -16.67], [-10.869, 0.942, -16.687], [-8.091, 0.939, -16.679], [-2.616, 3.611, -16.647], [-5.323, 0.949, -16.675], [-5.378, 3.615, -16.628], [-2.566, 0.946, -16.598], [-8.134, 3.603, -16.617], [-10.881, -1.71, -16.619], [-13.662, -1.709, -16.606], [-12.269, 2.195, -15.486], [-9.482, -0.308, -15.416], [-6.735, 2.235, -15.418], [-1.224, 2.358, -15.393], [-3.969, -0.401, -15.396], [-7.785, 0.803, -13.772], [-2.972, 3.447, -13.764], [-1.595, 0.812, -13.699], [-13.766, 0.915, -13.756], [-4.842, 1.0, -13.76], [-5.951, 3.65, -13.739], [-9.184, 3.502, -13.698], [-10.813, 0.897, -13.762], [-12.298, -1.837, -13.628], [-7.585, 2.658, -12.318], [-3.203, -0.012, -12.327], [-1.456, 2.61, -12.258], [-9.29, -0.043, -12.248], [-0.036, 0.005, -12.235], [-10.725, 2.657, -12.237], [-4.531, 2.702, -12.232], [-12.298, -0.01, -12.236], [-6.239, 0.035, -12.231], [-7.664, 2.667, -10.415], [-3.101, 0.003, -10.421], [-1.526, 2.661, -10.39], [-9.234, -0.002, -10.382], [-0.007, 0.003, -10.369], [-10.755, 2.666, -10.369], [-4.599, 2.675, -10.371], [-6.164, 0.013, -10.37], [-12.3, 0.012, -10.365], [-1.554, 4.443, -9.776], [-9.21, 1.78, -9.77], [-3.067, 1.773, -9.766], [-7.694, -0.891, -9.762], [-12.302, 1.783, -9.748], [-6.144, 1.787, -9.752], [-4.619, -0.877, -9.753], [-10.767, -0.884, -9.743], [-13.836, -0.883, -9.744], [-1.542, 4.441, -7.884], [-9.221, 1.776, -7.88], [-3.074, 1.775, -7.88], [-7.692, -0.887, -7.877], [-12.303, 1.781, -7.867], [-6.144, 1.778, -7.871], [-4.618, 4.44, -7.871], [-10.764, -0.887, -7.864], [-13.839, -0.889, -7.866], [-3.076, 3.553, -7.243], [-7.685, 0.89, -7.242], [-10.763, 0.891, -7.238], [-0.002, 3.553, -7.239], [-1.54, 0.887, -7.24], [-9.225, 3.551, -7.238], [-4.609, 0.887, -7.238], [-6.155, 3.553, -7.237], [-12.302, -1.774, -7.23], [-1.538, 0.889, -5.351], [-12.302, -1.774, -5.344], [-13.844, 0.89, -5.349], [-9.224, -1.775, -5.35], [-10.761, 0.89, -5.348], [-6.151, 3.554, -5.349], [-7.688, 0.89, -5.351], [-3.074, 3.554, -5.352], [-4.612, 0.89, -5.349], [-13.842, -0.887, -4.719], [-10.763, -0.887, -4.719], [-12.303, 1.776, -4.72], [-7.688, -0.885, -4.719], [-9.225, 1.778, -4.718], [-4.612, 4.441, -4.72], [-6.15, 1.778, -4.72], [-1.538, 4.443, -4.719], [-3.075, 1.779, -4.72], [-13.841, -0.888, -2.836], [-10.765, -0.888, -2.836], [-12.303, 1.776, -2.836], [-7.69, -0.888, -2.836], [-9.227, 1.776, -2.836], [-4.614, 4.44, -2.836], [-6.152, 1.776, -2.836], [-1.538, 4.44, -2.836], [-3.076, 1.776, -2.836], [-12.303, 0.0, -2.205], [-9.227, 0.0, -2.205], [-10.765, 2.664, -2.205], [-6.152, 0.0, -2.205], [-7.69, 2.664, -2.205], [-3.076, 0.0, -2.205], [-4.614, 2.664, -2.205], [0.0, 0.0, -2.205], [-1.538, 2.664, -2.205], [-12.303, 0.0, -0.312], [-9.227, 0.0, -0.312], [-10.765, 2.664, -0.312], [-6.152, 0.0, -0.312], [-7.69, 2.664, -0.312], [-3.076, 0.0, -0.312], [-4.614, 2.664, -0.312], [0.0, 0.0, -0.312], [-1.538, 2.664, -0.312], [-13.841, -0.888, 0.312], [-10.765, -0.888, 0.312], [-12.303, 1.776, 0.312], [-7.69, -0.888, 0.312], [-9.227, 1.776, 0.312], [-4.614, 4.44, 0.312], [-6.152, 1.776, 0.312], [-1.538, 4.44, 0.312], [-3.076, 1.776, 0.312], [-13.841, -0.888, 2.199], [-10.765, -0.888, 2.199], [-12.303, 1.776, 2.199], [-7.69, -0.888, 2.199], [-9.227, 1.776, 2.199], [-4.614, 4.44, 2.199], [-6.152, 1.776, 2.199], [-1.538, 4.44, 2.199], [-3.076, 1.776, 2.199], [-1.538, 0.888, 2.83], [-12.303, -1.776, 2.83], [-13.841, 0.888, 2.83], [-9.227, -1.776, 2.83], [-10.765, 0.888, 2.83], [-6.152, 3.552, 2.83], [-7.69, 0.888, 2.83], [-3.076, 3.552, 2.83], [-4.614, 0.888, 2.83], [-1.539, 0.885, 4.721], [-12.306, -1.778, 4.719], [-13.841, 0.882, 4.725], [-9.229, -1.773, 4.713], [-10.769, 0.892, 4.721], [-6.153, 3.552, 4.714], [-7.686, 0.892, 4.717], [-3.072, 3.55, 4.722], [-4.612, 0.885, 4.721], [-13.84, -0.898, 5.357], [-10.767, -0.885, 5.347], [-12.309, 1.777, 5.359], [-7.693, -0.885, 5.343], [-9.226, 1.78, 5.347], [-4.616, 4.432, 5.344], [-6.148, 1.78, 5.349], [-1.531, 4.439, 5.353], [-3.076, 1.775, 5.35], [-7.699, -0.883, 7.216], [-9.225, 1.784, 7.223], [-10.766, -0.883, 7.221], [-6.145, 1.782, 7.235], [-4.621, 4.427, 7.227], [-3.069, 1.772, 7.236], [-12.315, 1.776, 7.25], [-1.529, 4.441, 7.243], [-13.837, -0.904, 7.248], [-6.166, -0.0, 7.846], [-3.084, -0.015, 7.845], [-7.691, 2.678, 7.868], [-10.766, 2.669, 7.861], [-9.234, 0.012, 7.868], [-1.521, 2.665, 7.862], [-4.605, 2.654, 7.882], [-12.298, -0.005, 7.874], [-13.841, 2.656, 7.924], [-6.181, 0.002, 9.714], [-10.766, 2.675, 9.728], [-3.106, -0.031, 9.721], [-7.684, 2.695, 9.753], [-1.5, 2.672, 9.735], [-9.242, 0.028, 9.752], [-12.293, -0.003, 9.752], [-4.596, 2.639, 9.817], [-0.006, 5.319, 9.905], [-2.955, 1.706, 10.329], [-4.671, -0.858, 10.402], [-6.208, 1.744, 10.419], [-9.236, 1.808, 10.405], [-10.757, -0.892, 10.409], [-7.716, -0.854, 10.432], [-1.612, 4.411, 10.474], [-13.821, -0.853, 10.461], [-12.241, 1.741, 10.468], [-4.265, 2.568, 12.18], [-0.12, 4.917, 12.605], [-8.852, 2.178, 12.667], [-2.711, 4.3, 12.654], [-2.339, 1.565, 12.721], [-11.413, 1.564, 12.707], [-8.103, -0.522, 12.744], [-10.764, -1.083, 12.738], [-13.407, -0.409, 12.738], [-5.416, -0.9, 12.755], [-6.212, 1.629, 12.787], [-12.38, -2.109, 14.12], [-1.292, 3.224, 14.072], [-9.693, 0.575, 14.141], [-4.098, 0.543, 14.064], [-6.98, 3.331, 14.173], [-13.802, 1.894, 15.417], [-5.484, 1.894, 15.511], [-8.252, 1.92, 15.498], [-2.717, 1.902, 15.501], [-11.024, 1.9, 15.538], [-2.747, 4.566, 15.49], [-11.059, -0.763, 15.545], [-13.811, -0.78, 15.52], [-5.534, -0.754, 15.526], [-8.32, -0.728, 15.573], [-6.884, 0.584, 16.916], [-4.124, 3.244, 16.88], [-12.436, 0.562, 16.898], [-9.66, 3.238, 16.932], [-1.367, 0.564, 16.878], [-2.734, 1.909, 18.291], [-13.817, 1.892, 18.242], [-8.279, 1.902, 18.304], [-5.503, -0.759, 18.299], [-11.039, -0.746, 18.325], [-5.504, 1.908, 18.301], [-2.738, 4.571, 18.281], [-11.054, 1.914, 18.316], [-8.27, -0.759, 18.327], [-13.808, -0.775, 18.308], [-6.892, 3.206, 19.659], [-4.114, 0.598, 19.648], [-12.43, -2.099, 19.656], [-9.663, 0.602, 19.673], [-1.351, 3.221, 19.641]]}}, {"contact_face": "(111)", "contact_strains_percent": [4.5, 4.5], "area_angstrom2": 57.4, "formula": "C56P16Rh35Si62", "electron_barrier_eV": 0.87, "hole_barrier_eV": 2.27, "interface_energy_J_per_m2": 1.42, "rough_electron_barrier_at_the_opposite_face_eV": 1.92, "k_mesh": [4, 4, 1], "largest_force_eV_per_angstrom": 0.064, "relaxation_settled": true, "thickest_mixed_layer_angstrom": 0.0, "contact_atoms": 51, "contact_atoms_over_3.6_angstrom_from_the_semiconductors": 30, "structure_from_the_learned_potential": {"lattice_angstrom": [[-1.538, 7.991, 0.0], [-6.152, -5.327, 0.0], [-1.429, 3.02, 34.897]], "species": ["Rh", "Rh", "Rh", "Rh", "P", "P", "P", "P", "Rh", "Rh", "Rh", "Rh", "Rh", "Rh", "Rh", "Rh", "Si", "Si", "Si", "Si", "Si", "Si", "C", "C", "C", "C", "C", "C", "C", "Si", "Si", "Si", "Si", "Si", "Si", "Si", "C", "C", "C", "C", "C", "C", "C", "Si", "Si", "Si", "Si", "Si", "Si", "Si", "C", "C", "C", "C", "C", "C", "C", "Si", "Si", "Si", "Si", "Si", "Si", "Si", "C", "C", "C", "C", "C", "C", "C", "Si", "Si", "Si", "Si", "Si", "Si", "Si", "C", "C", "C", "C", "C", "C", "C", "Si", "Si", "Si", "Si", "Si", "Si", "Si", "C", "C", "C", "C", "C", "C", "C", "Si", "Si", "Si", "Si", "Si", "Si", "Si", "C", "C", "C", "C", "C", "C", "C", "Si", "Si", "Si", "Si", "Si", "Si", "Si", "C", "C", "C", "C", "C", "C", "C", "Si", "Si", "Si", "Si", "Si", "Si", "Si", "Rh", "Rh", "Rh", "Rh", "P", "P", "P", "P", "Rh", "Rh", "Rh", "Rh", "Rh", "Rh", "Rh", "P", "P", "P", "P", "Rh", "Rh", "Rh", "Rh", "Rh", "Rh", "Rh", "Rh", "P", "P", "P", "P", "Rh", "Rh", "Rh", "Rh"], "cartesian_positions_angstrom": [[-1.501, -0.45, -13.64], [-4.79, -3.035, -13.699], [-2.497, 3.747, -13.625], [-5.478, 0.986, -13.554], [-6.936, 2.784, -13.108], [-6.399, -1.422, -13.002], [-4.171, 5.532, -13.024], [-3.28, 1.584, -12.754], [-1.057, 1.864, -12.203], [-4.727, 3.274, -12.036], [-3.339, -0.443, -11.56], [-2.924, 5.534, -11.138], [-6.295, -0.213, -11.074], [-7.332, 2.431, -10.955], [-4.806, -2.77, -10.942], [-3.001, 1.998, -10.003], [-5.508, 1.697, -9.752], [-1.71, -0.538, -9.808], [-4.454, 4.287, -9.794], [-0.418, 1.709, -9.72], [-1.745, 4.061, -9.71], [-4.646, -0.883, -9.662], [-6.09, 1.769, -7.901], [-1.571, -0.858, -7.911], [-4.6, 4.43, -7.894], [-1.556, 4.418, -7.861], [-6.188, -3.565, -7.853], [-4.613, -0.894, -7.818], [-3.076, 1.785, -7.809], [-1.53, 6.226, -7.35], [-6.154, 3.548, -7.292], [-3.065, -1.79, -7.256], [-6.17, -1.79, -7.232], [-4.583, 0.896, -7.206], [-1.571, 0.896, -7.213], [-3.084, 3.531, -7.213], [-1.541, 0.884, -5.326], [-3.079, 3.555, -5.325], [-6.153, -1.777, -5.344], [-1.536, 6.223, -5.406], [-3.071, -1.782, -5.358], [-4.611, 0.884, -5.322], [-6.152, 3.554, -5.375], [-6.151, -3.556, -4.725], [-1.54, 4.451, -4.734], [-4.611, -0.892, -4.722], [-6.157, 1.776, -4.739], [-1.531, -0.893, -4.732], [-3.075, 1.777, -4.711], [-4.618, 4.436, -4.725], [-6.152, -3.552, -2.836], [-1.538, 4.44, -2.836], [-4.614, -0.888, -2.836], [-6.152, 1.776, -2.836], [-1.538, -0.888, -2.836], [-3.076, 1.776, -2.836], [-4.614, 4.44, -2.836], [-4.614, -2.664, -2.205], [-6.152, 0.0, -2.205], [-3.076, 0.0, -2.205], [-4.614, 2.664, -2.205], [0.0, 0.0, -2.205], [-1.538, 2.664, -2.205], [-3.076, 5.327, -2.205], [-4.614, -2.664, -0.312], [-6.152, 0.0, -0.312], [-3.076, 0.0, -0.312], [-4.614, 2.664, -0.312], [0.0, 0.0, -0.312], [-1.538, 2.664, -0.312], [-3.076, 5.327, -0.312], [-6.152, -3.552, 0.312], [-1.538, 4.44, 0.312], [-4.614, -0.888, 0.312], [-6.152, 1.776, 0.312], [-1.538, -0.888, 0.312], [-3.076, 1.776, 0.312], [-4.614, 4.44, 0.312], [-6.152, -3.552, 2.199], [-1.538, 4.44, 2.199], [-4.614, -0.888, 2.199], [-6.152, 1.776, 2.199], [-1.538, -0.888, 2.199], [-3.076, 1.776, 2.199], [-4.614, 4.44, 2.199], [-1.538, 0.888, 2.83], [-3.076, 3.552, 2.83], [-6.152, -1.776, 2.83], [-1.538, 6.215, 2.83], [-3.076, -1.776, 2.83], [-4.614, 0.888, 2.83], [-6.152, 3.552, 2.83], [-1.537, 0.889, 4.734], [-3.078, 3.553, 4.729], [-6.152, -1.775, 4.73], [-1.537, 6.218, 4.73], [-3.073, -1.777, 4.729], [-4.612, 0.889, 4.73], [-6.15, 3.556, 4.729], [-6.15, -3.551, 5.351], [-1.542, 4.44, 5.342], [-4.61, -0.89, 5.342], [-6.149, 1.782, 5.342], [-1.539, -0.889, 5.351], [-3.076, 1.779, 5.351], [-4.613, 4.441, 5.353], [-4.607, -0.892, 7.24], [-6.148, 1.786, 7.24], [-1.545, -0.889, 7.249], [-3.073, 1.786, 7.25], [-1.546, 4.44, 7.24], [-6.144, -3.556, 7.25], [-4.614, 4.442, 7.258], [-6.151, 0.002, 7.804], [-3.075, 0.014, 7.87], [-1.549, 7.986, 7.87], [-1.526, 2.66, 7.87], [-4.608, 2.67, 7.883], [-3.082, 5.332, 7.883], [-4.612, -2.669, 7.884], [-6.152, 0.002, 9.685], [-3.085, 0.041, 9.774], [-0.029, -0.026, 9.774], [-1.5, 2.655, 9.774], [-4.615, 2.678, 9.813], [-3.086, 5.323, 9.813], [-4.604, -2.666, 9.814], [-6.166, 1.774, 10.31], [-4.61, -0.869, 10.309], [-1.527, 4.431, 10.31], [-4.613, 4.443, 10.467], [-1.59, -0.878, 10.478], [-3.043, 1.821, 10.478], [-6.132, -3.598, 10.477], [-6.154, 0.005, 12.004], [-2.059, -0.814, 12.741], [-2.75, 2.185, 12.744], [-5.958, -4.036, 12.742], [-4.618, 4.442, 12.8], [-0.732, 3.3, 12.973], [-4.031, 0.382, 12.971], [-1.392, 6.975, 12.973], [-2.35, 4.866, 13.574], [-4.582, -1.8, 13.574], [-5.376, 2.263, 13.571], [-4.621, 4.438, 15.14], [-0.788, 3.082, 15.209], [-3.813, 0.447, 15.206], [-1.548, 7.131, 15.207], [-5.378, 2.263, 15.916], [-2.343, 4.881, 15.916], [-4.59, -1.805, 15.915], [-1.54, 0.889, 15.905], [-2.304, -1.354, 16.644], [-5.379, -3.985, 16.669], [-3.098, 2.677, 16.66], [-6.147, 0.001, 16.629], [-5.395, 2.248, 18.215], [-2.317, 4.887, 18.212], [-4.578, -1.785, 18.206], [-1.567, 0.871, 18.192], [-6.159, 0.016, 18.88], [-3.092, 2.679, 18.965], [-5.331, -4.001, 18.988], [-2.322, -1.332, 18.956], [-4.59, 4.439, 19.785], [-1.562, 7.131, 19.664], [-3.892, 0.461, 19.633], [-0.739, 3.074, 19.566]]}, "structure_relaxed_in_r2scan": {"lattice_angstrom": [[-1.538, 7.991, 0.0], [-6.152, -5.327, 0.0], [-1.308, 3.228, 34.885]], "species": ["Rh", "Rh", "Rh", "Rh", "P", "P", "P", "P", "Rh", "Rh", "Rh", "Rh", "Rh", "Rh", "Rh", "Rh", "Si", "Si", "Si", "Si", "Si", "Si", "C", "C", "C", "C", "C", "C", "C", "Si", "Si", "Si", "Si", "Si", "Si", "Si", "C", "C", "C", "C", "C", "C", "C", "Si", "Si", "Si", "Si", "Si", "Si", "Si", "C", "C", "C", "C", "C", "C", "C", "Si", "Si", "Si", "Si", "Si", "Si", "Si", "C", "C", "C", "C", "C", "C", "C", "Si", "Si", "Si", "Si", "Si", "Si", "Si", "C", "C", "C", "C", "C", "C", "C", "Si", "Si", "Si", "Si", "Si", "Si", "Si", "C", "C", "C", "C", "C", "C", "C", "Si", "Si", "Si", "Si", "Si", "Si", "Si", "C", "C", "C", "C", "C", "C", "C", "Si", "Si", "Si", "Si", "Si", "Si", "Si", "C", "C", "C", "C", "C", "C", "C", "Si", "Si", "Si", "Si", "Si", "Si", "Si", "Rh", "Rh", "Rh", "Rh", "P", "P", "P", "P", "Rh", "Rh", "Rh", "Rh", "Rh", "Rh", "Rh", "P", "P", "P", "P", "Rh", "Rh", "Rh", "Rh", "Rh", "Rh", "Rh", "Rh", "P", "P", "P", "P", "Rh", "Rh", "Rh", "Rh"], "cartesian_positions_angstrom": [[-1.638, -0.688, -13.643], [-4.911, -3.27, -13.728], [-2.574, 3.604, -13.624], [-5.568, 0.922, -13.589], [-7.109, 2.583, -13.156], [-6.461, -1.606, -12.942], [-4.27, 5.287, -13.06], [-3.39, 1.514, -12.796], [-1.154, 1.671, -12.205], [-4.812, 3.18, -12.021], [-3.276, -0.392, -11.443], [-2.954, 5.507, -11.187], [-6.248, -0.213, -11.103], [-7.334, 2.428, -10.936], [-4.822, -2.758, -11.015], [-2.986, 2.09, -9.992], [-5.538, 1.682, -9.722], [-1.655, -0.626, -9.777], [-4.459, 4.262, -9.802], [-0.421, 1.751, -9.733], [-1.726, 4.14, -9.708], [-4.656, -0.918, -9.654], [-6.086, 1.775, -7.886], [-1.563, -0.856, -7.901], [-4.601, 4.439, -7.903], [-1.552, 4.44, -7.858], [-6.187, -3.553, -7.861], [-4.611, -0.886, -7.819], [-3.069, 1.8, -7.826], [-1.522, 6.234, -7.325], [-6.151, 3.559, -7.291], [-3.066, -1.786, -7.256], [-6.171, -1.78, -7.23], [-4.575, 0.906, -7.206], [-1.565, 0.91, -7.22], [-3.084, 3.542, -7.222], [-1.54, 0.889, -5.327], [-3.077, 3.562, -5.327], [-6.152, -1.772, -5.34], [-1.534, 6.229, -5.39], [-3.069, -1.778, -5.355], [-4.607, 0.888, -5.321], [-6.15, 3.559, -5.372], [-6.15, -3.552, -4.729], [-1.539, 4.454, -4.734], [-4.608, -0.889, -4.725], [-6.153, 1.783, -4.739], [-1.532, -0.887, -4.734], [-3.073, 1.782, -4.716], [-4.615, 4.441, -4.728], [-6.152, -3.552, -2.836], [-1.538, 4.44, -2.836], [-4.614, -0.888, -2.836], [-6.152, 1.776, -2.836], [-1.538, -0.888, -2.836], [-3.076, 1.776, -2.836], [-4.614, 4.44, -2.836], [-4.614, -2.664, -2.205], [-6.152, 0.0, -2.205], [-3.076, 0.0, -2.205], [-4.614, 2.664, -2.205], [0.0, 0.0, -2.205], [-1.538, 2.664, -2.205], [-3.076, 5.327, -2.205], [-4.614, -2.664, -0.312], [-6.152, 0.0, -0.312], [-3.076, 0.0, -0.312], [-4.614, 2.664, -0.312], [0.0, 0.0, -0.312], [-1.538, 2.664, -0.312], [-3.076, 5.327, -0.312], [-6.152, -3.552, 0.312], [-1.538, 4.44, 0.312], [-4.614, -0.888, 0.312], [-6.152, 1.776, 0.312], [-1.538, -0.888, 0.312], [-3.076, 1.776, 0.312], [-4.614, 4.44, 0.312], [-6.152, -3.552, 2.199], [-1.538, 4.44, 2.199], [-4.614, -0.888, 2.199], [-6.152, 1.776, 2.199], [-1.538, -0.888, 2.199], [-3.076, 1.776, 2.199], [-4.614, 4.44, 2.199], [-1.538, 0.888, 2.83], [-3.076, 3.552, 2.83], [-6.152, -1.776, 2.83], [-1.538, 6.215, 2.83], [-3.076, -1.776, 2.83], [-4.614, 0.888, 2.83], [-6.152, 3.552, 2.83], [-1.538, 0.887, 4.733], [-3.08, 3.55, 4.728], [-6.154, -1.778, 4.729], [-1.538, 6.216, 4.729], [-3.074, -1.779, 4.728], [-4.612, 0.885, 4.729], [-6.15, 3.554, 4.728], [-6.15, -3.554, 5.351], [-1.544, 4.438, 5.342], [-4.611, -0.895, 5.342], [-6.148, 1.78, 5.342], [-1.539, -0.89, 5.351], [-3.076, 1.776, 5.351], [-4.614, 4.438, 5.354], [-4.61, -0.899, 7.235], [-6.145, 1.78, 7.235], [-1.545, -0.891, 7.247], [-3.074, 1.78, 7.246], [-1.548, 4.438, 7.235], [-6.148, -3.56, 7.246], [-4.614, 4.438, 7.255], [-6.152, -0.003, 7.804], [-3.079, 0.008, 7.873], [-1.545, 7.98, 7.872], [-1.527, 2.658, 7.873], [-4.604, 2.665, 7.886], [-3.084, 5.331, 7.887], [-4.616, -2.676, 7.887], [-6.152, -0.005, 9.678], [-3.089, 0.028, 9.77], [-0.019, -0.029, 9.768], [-1.506, 2.655, 9.769], [-4.604, 2.668, 9.81], [-3.09, 5.33, 9.812], [-4.614, -2.682, 9.811], [-6.155, 1.776, 10.295], [-4.608, -0.891, 10.298], [-1.543, 4.429, 10.298], [-4.616, 4.436, 10.446], [-1.583, -0.869, 10.484], [-3.035, 1.804, 10.488], [-6.148, -3.606, 10.49], [-6.154, -0.004, 11.936], [-1.997, -0.691, 12.734], [-2.689, 2.08, 12.741], [-6.108, -4.045, 12.748], [-4.619, 4.431, 12.751], [-0.694, 3.354, 13.028], [-4.101, 0.387, 13.038], [-1.368, 6.905, 13.029], [-2.38, 4.839, 13.502], [-4.546, -1.812, 13.51], [-5.393, 2.29, 13.511], [-4.616, 4.447, 15.112], [-0.782, 3.11, 15.232], [-3.843, 0.46, 15.239], [-1.538, 7.137, 15.23], [-5.377, 2.286, 15.923], [-2.343, 4.888, 15.912], [-4.591, -1.801, 15.918], [-1.541, 0.901, 15.906], [-2.311, -1.344, 16.618], [-5.37, -3.959, 16.654], [-3.097, 2.702, 16.656], [-6.152, 0.015, 16.635], [-5.398, 2.276, 18.204], [-2.31, 4.943, 18.194], [-4.569, -1.763, 18.194], [-1.565, 0.868, 18.174], [-6.161, 0.047, 18.869], [-3.105, 2.724, 18.948], [-5.314, -3.982, 18.968], [-2.303, -1.314, 18.941], [-4.549, 4.481, 19.766], [-1.544, 7.182, 19.7], [-3.882, 0.481, 19.596], [-0.761, 3.093, 19.502]]}}], "notes_on_the_results": {"notes": ["the search could add or remove atoms at the chemical potentials given, as if from a reservoir, and the interface energy includes what that gained; had the two crystals been their only source, with pure elements left over, the same cells would give 2.16 J/m², or less if those elements reacted in turn"]}, "run_times": ["structure search with the learned potential PET-MAD, 4 runs (126 to 241 atoms): 685 to 930 s each on 16 vCPUs (AMD EPYC, Intel Xeon).", "r²SCAN relaxation in our DFT code, 2 runs (169 to 241 atoms): 243 to 1,670 s each on 16 vCPUs (AMD EPYC, Intel Xeon).", "r²SCAN single point in our DFT code (241 atoms): 2,355 s on 16 vCPUs (Intel Xeon).", "r²SCAN single point in our DFT code (169 atoms): 167 s on 16 vCPUs (AMD EPYC)."]}